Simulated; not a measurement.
{"formula": "Ag3PS4", "space_group": "Pmn2_1", "property": "a calculation that gave no result", "of": {"calculation": "the vibrations' shifts with pressure"}, "method": {"name": "the vibrations' shifts with pressure, for the crystal as relaxed in r²SCAN", "program": "dft"}, "notes": ["The remaining notes are on the crystal's structure and ground state.", "r²SCAN puts Cu's and Ag's filled d levels too high, so such a compound's gap is typically 0.6 to 1.1 eV too narrow, and can close."], "structure": {"cell": {"a": 7.64, "b": 6.902, "c": 6.518}, "sites": [["Ag", "2a", 0, 0.1469, 0], ["Ag", "4b", 0.2245, 0.3006, 0.4476], ["P", "2a", 0, 0.806, 0.4711], ["S", "2a", 0, 0.0776, 0.6022], ["S", "2a", 0, 0.8084, 0.157], ["S", "4b", 0.2202, 0.6577, 0.5694]], "relaxed_in": "r²SCAN", "starting_structure": "a measured one from the Crystallography Open Database"}, "ground_state": {"method": "r²SCAN", "program": "dft", "energy_above_hull_meV_per_atom": 0, "magnetic_order": "none"}, "notes_on_the_results": {"notes": ["No shifts with pressure are given, since the structure rearranges, with atoms moving by up to 0.14 Å."]}, "run_times": {"this_calculation": ["r²SCAN relaxation in a fixed cell, 8 runs (16 atoms, 120 k-points): from 25 s (4 steps) to 42 s (6 steps) on 16 vCPUs (AMD EPYC), summing to 4.8 min."]}}